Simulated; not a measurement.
{"formula": "MnGa", "space_group": "I4_1/amd", "property": "orbital make-up of the electronic states", "method": {"name": "r²SCAN, with Löwdin's projections of the states", "program": "our DFT code", "known_error": "In our tests on 61 crystals, our DFT code and VASP agreed within 0.05 eV on a centre and 1 point on a share nine times in ten, but another choice of orbitals often changes a share by 10 to 60% of itself, and typically moves a centre by 0.1 eV, or by 0.3 for an early metal's d and 0.7 for a metal's p."}, "notes": ["Our DFT code projects the states on free atoms' orbitals, made orthogonal by Löwdin's method, and our own script averages over energy, so counts and shares are approximate.", "A shell's centre is the mean energy of the middle 80% of its filled states, over all its element's atoms, and its marks are the means around their 10% and 90% points. Its count includes its share of the bonds, so a formally empty shell has one too.", "Energies are from the Fermi level, and states are counted down to −12 eV, or −17 for Ga 4s and Ga 4p. A shell may have gaps between its marks, so its centre is a mean and needn't be a level. Weight in a distant band can pull a mark far out, and the centre too.", "Densities of states are of both spins, and are converged to about 5%, except beside narrow peaks and in dips. Those at the Fermi level are averaged over about 0.1 eV, so beside a steep edge they take in its tail.", "The rest of the states lies in shells that aren't named, such as most elements' outer s, or in no orbital, as between the atoms. Most metals' empty p shells aren't projected on, so their neighbours' counts and shares take in part of that weight.", "The remaining notes are on the crystal's structure and ground state.", "r²SCAN can give a metal moments that are too large, or that the real one lacks, and can choose the wrong order.", "r²SCAN's large moments on Mn made several metals' volumes over 5% too large in our tests."], "caution": "The crystal's structure or ground state is in some doubt; see the notes after the results.", "structure": {"origin_choice": 2, "cell": {"a": 3.65, "c": 8.458}, "sites": [["Mn", "4a", 0, 0.75, 0.125], ["Ga", "4b", 0, 0.25, 0.375]], "relaxed_in": "r²SCAN", "starting_structure": "a calculated one from the Alexandria database"}, "values": {"filled_shells": {"Mn 3d": {"electrons_per_atom": 5.7, "centre_eV": -2.5, "lower_mark_eV": -4.2, "upper_mark_eV": -0.9}, "Ga 4s": {"electrons_per_atom": 1.2, "centre_eV": -6.86, "lower_mark_eV": -10.0, "upper_mark_eV": -2.0}, "Ga 4p": {"electrons_per_atom": 2.5, "centre_eV": -3.74, "lower_mark_eV": -8.2, "upper_mark_eV": -0.8}}, "states_at_the_fermi_level_per_eV_per_atom": 0.3, "mean_states_per_eV_per_atom_in_ranges_from_the_fermi_level": {"−1.5 to 0 eV": 0.61, "−0.3 to 0 eV": 0.4, "0 to 0.3 eV": 0.27, "0 to 1.5 eV": 0.48}, "shares_at_the_fermi_level_percent": {"Mn 3d": 63, "Ga 4p": 28, "Ga 4s": 4, "the rest": 5}, "states_at_the_fermi_level_per_eV_per_atom_of_its_element": {"Mn 3d": 0.37, "Ga 4s": 0.025, "Ga 4p": 0.16}}, "ground_state": {"method": "r²SCAN", "program": "our DFT code", "energy_above_hull_meV_per_atom": 27, "magnetic_order": "ferromagnetic"}, "notes_on_the_results": {"notes": ["Within 1.5 eV of the Fermi level the density of states, per eV and atom and averaged over about 0.1 eV, is highest (1.05) at the lower end of that range. Within 1.5 eV of the Fermi level it is lowest (0.27) at +0.15 eV.", "The remaining notes are on the crystal's structure and ground state.", "The crystal lies 27 meV per atom above another structure of this formula, one from the Materials Project in space group P4/mmm."]}, "run_times": {"this_property": ["Our DFT code, r²SCAN single point with density of states (4 atoms, 11×11×11 k-mesh, 20×20×20 k-mesh for the density of states, spin-polarised): 16 s on 16 vCPUs (AMD EPYC)."]}}